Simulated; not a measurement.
{"formula": "Li3AuO3", "space_group": "P4_2/mnm", "property": "infrared spectrum", "method": {"name": "r²SCAN, from the harmonic vibrations at Γ and the Born charges", "program": "dft", "known_error": "In our tests of r²SCAN on 200 measured infrared and Raman lines of 41 crystals, half of the frequencies were within 1.6% and nine in ten within 7%, soft ones worst, but no intensity was compared with a measurement."}, "notes": ["By symmetry, the optical modes are 7A1g + 7B1g + 7B2g + 7Eg, seen in Raman spectra alone; 4A2u + 13Eu, seen in infrared spectra alone; and 2A1u + 7A2g + 5B1u + 2B2u, seen in neither.", "Only a few kinds of bond are examined in naming a mode's motion, so it may also stretch others.", "The lines are at their harmonic, transverse frequencies. Stability away from Γ wasn't calculated. Intensities are areas, averaged over directions and for a mole of the formula as it's written. A relative one has the largest as 100, and is null where symmetry forbids the line. Brackets give the direction of the field that is absorbed. Only the main shares of the kinetic energy are given.", "The values leave out spin–orbit coupling.", "The remaining notes are on the crystal's structure and ground state.", "In our tests on compounds of Rh, Ir, Pd, Pt or Au with oxygen or a halogen, the gap in r²SCAN was typically 30 to 50% narrower than HSE06's, which may itself be too wide."], "caution": "Some of these results are doubtful; see the notes after them.", "values": {"infrared_active_lines": 17, "strongest_line_cm-1": 580, "its_intensity_km_per_mol": 614, "total_intensity_km_per_mol": 3370, "highest_polar_longitudinal_frequency_cm-1": 686, "lines": [{"frequency_cm-1": 73, "symmetry": "B1g", "relative_intensity": null, "raman_active": true, "kinetic_energy": "Au 75%, O 19%"}, {"frequency_cm-1": 78, "symmetry": "B1u", "relative_intensity": null, "raman_active": false, "kinetic_energy": "Au 90%"}, {"frequency_cm-1": 83, "symmetry": "Eg", "relative_intensity": null, "raman_active": true, "kinetic_energy": "Au 87%"}, {"frequency_cm-1": 88, "symmetry": "Eu (⊥ c)", "relative_intensity": 3, "raman_active": false, "kinetic_energy": "Au 80%"}, {"frequency_cm-1": 105, "symmetry": "A2g", "relative_intensity": null, "raman_active": false, "kinetic_energy": "Au 70%, O 15%"}, {"frequency_cm-1": 135, "symmetry": "B1g", "relative_intensity": null, "raman_active": true, "kinetic_energy": "Li 90%"}, {"frequency_cm-1": 138, "symmetry": "Eu (⊥ c)", "relative_intensity": 49, "raman_active": false, "kinetic_energy": "Li 80%"}, {"frequency_cm-1": 139, "symmetry": "A1g", "relative_intensity": null, "raman_active": true, "kinetic_energy": "Au 74%, O 19%"}, {"frequency_cm-1": 172, "symmetry": "B2g", "relative_intensity": null, "raman_active": true, "kinetic_energy": "Au 70%, Li 16%"}, {"frequency_cm-1": 176, "symmetry": "B1u", "relative_intensity": null, "raman_active": false, "kinetic_energy": "O 70%, Li 23%"}, {"frequency_cm-1": 179, "symmetry": "Eg", "relative_intensity": null, "raman_active": true, "kinetic_energy": "O 64%, Li 25%"}, {"frequency_cm-1": 184, "symmetry": "A1u", "relative_intensity": null, "raman_active": false, "kinetic_energy": "O 70%, Li 30%"}, {"frequency_cm-1": 192, "symmetry": "A2u (∥ c)", "relative_intensity": 0, "raman_active": false, "kinetic_energy": "O 51%, Li 28%, Au 21%"}, {"frequency_cm-1": 208, "symmetry": "Eu (⊥ c)", "relative_intensity": 56, "raman_active": false, "kinetic_energy": "Li 90%"}, {"frequency_cm-1": 215, "symmetry": "A2g", "relative_intensity": null, "raman_active": false, "kinetic_energy": "Li 52%, O 31%, Au 16%"}, {"frequency_cm-1": 218, "symmetry": "B2g", "relative_intensity": null, "raman_active": true, "kinetic_energy": "Li 76%, Au 20%"}, {"frequency_cm-1": 234, "symmetry": "Eg", "relative_intensity": null, "raman_active": true, "kinetic_energy": "O 73%, Li 26%"}, {"frequency_cm-1": 253, "symmetry": "A2u (∥ c)", "relative_intensity": 1, "raman_active": false, "kinetic_energy": "O 77%, Li 18%"}, {"frequency_cm-1": 267, "symmetry": "A1g", "relative_intensity": null, "raman_active": true, "kinetic_energy": "Li 81%"}, {"frequency_cm-1": 285, "symmetry": "B2u", "relative_intensity": null, "raman_active": false, "kinetic_energy": "O 81%, Li 19%"}, {"frequency_cm-1": 296, "symmetry": "Eu (⊥ c)", "relative_intensity": 4, "raman_active": false, "kinetic_energy": "O 55%, Li 42%"}, {"frequency_cm-1": 299, "symmetry": "Eg", "relative_intensity": null, "raman_active": true, "kinetic_energy": "O 80%, Li 19%"}, {"frequency_cm-1": 339, "symmetry": "B2g", "relative_intensity": null, "raman_active": true, "kinetic_energy": "O 52%, Li 47%"}, {"frequency_cm-1": 341, "symmetry": "B1u", "relative_intensity": null, "raman_active": false, "kinetic_energy": "O 81%, Li 16%"}, {"frequency_cm-1": 347, "symmetry": "A2g", "relative_intensity": null, "raman_active": false, "kinetic_energy": "Li 55%, O 40%"}, {"frequency_cm-1": 350, "symmetry": "B1g", "relative_intensity": null, "raman_active": true, "kinetic_energy": "O 55%, Li 27%, Au 18%"}, {"frequency_cm-1": 365, "symmetry": "Eu (⊥ c)", "relative_intensity": 26, "raman_active": false, "kinetic_energy": "O 51%, Li 40%"}, {"frequency_cm-1": 379, "symmetry": "A1g", "relative_intensity": null, "raman_active": true, "kinetic_energy": "O 47%, Li 38%"}, {"frequency_cm-1": 415, "symmetry": "A2g", "relative_intensity": null, "raman_active": false, "kinetic_energy": "Li 93%", "motion": "stretches Li–O"}, {"frequency_cm-1": 423, "symmetry": "A1g", "relative_intensity": null, "raman_active": true, "kinetic_energy": "Li 93%", "motion": "stretches Li–O"}, {"frequency_cm-1": 432, "symmetry": "B1g", "relative_intensity": null, "raman_active": true, "kinetic_energy": "Li 82%, O 18%", "motion": "stretches Li–O"}, {"frequency_cm-1": 435, "symmetry": "Eu (⊥ c)", "relative_intensity": 0, "raman_active": false, "kinetic_energy": "Li 94%", "motion": "stretches Li–O"}, {"frequency_cm-1": 442, "symmetry": "Eu (⊥ c)", "relative_intensity": 20, "raman_active": false, "kinetic_energy": "Li 73%, O 27%", "motion": "stretches Li–O"}, {"frequency_cm-1": 487, "symmetry": "Eu (⊥ c)", "relative_intensity": 8, "raman_active": false, "kinetic_energy": "Li 56%, O 43%", "motion": "stretches Li–O"}, {"frequency_cm-1": 489, "symmetry": "B2g", "relative_intensity": null, "raman_active": true, "kinetic_energy": "Li 58%, O 41%"}, {"frequency_cm-1": 489, "symmetry": "B1g", "relative_intensity": null, "raman_active": true, "kinetic_energy": "Li 56%, O 43%", "motion": "stretches Li–O"}, {"frequency_cm-1": 496, "symmetry": "A2g", "relative_intensity": null, "raman_active": false, "kinetic_energy": "O 77%, Li 21%", "motion": "stretches Au–O and Li–O"}, {"frequency_cm-1": 513, "symmetry": "B2g", "relative_intensity": null, "raman_active": true, "kinetic_energy": "Li 52%, O 48%", "motion": "stretches Li–O"}, {"frequency_cm-1": 520, "symmetry": "A2g", "relative_intensity": null, "raman_active": false, "kinetic_energy": "Li 53%, O 46%", "motion": "stretches Li–O"}, {"frequency_cm-1": 522, "symmetry": "Eu (⊥ c)", "relative_intensity": 93, "raman_active": false, "kinetic_energy": "Li 60%, O 40%", "motion": "stretches Li–O"}, {"frequency_cm-1": 526, "symmetry": "A1g", "relative_intensity": null, "raman_active": true, "kinetic_energy": "Li 65%, O 35%", "motion": "stretches Li–O"}, {"frequency_cm-1": 529, "symmetry": "Eu (⊥ c)", "relative_intensity": 90, "raman_active": false, "kinetic_energy": "O 84%", "motion": "stretches Au–O"}, {"frequency_cm-1": 533, "symmetry": "B1g", "relative_intensity": null, "raman_active": true, "kinetic_energy": "O 74%, Li 23%", "motion": "stretches Au–O"}, {"frequency_cm-1": 534, "symmetry": "B1u", "relative_intensity": null, "raman_active": false, "kinetic_energy": "Li 76%, O 24%", "motion": "stretches Li–O"}, {"frequency_cm-1": 539, "symmetry": "Eg", "relative_intensity": null, "raman_active": true, "kinetic_energy": "Li 72%, O 28%", "motion": "stretches Li–O"}, {"frequency_cm-1": 545, "symmetry": "A2u (∥ c)", "relative_intensity": 63, "raman_active": false, "kinetic_energy": "Li 69%, O 31%", "motion": "stretches Li–O"}, {"frequency_cm-1": 550, "symmetry": "A1g", "relative_intensity": null, "raman_active": true, "kinetic_energy": "O 93%", "motion": "stretches Au–O"}, {"frequency_cm-1": 572, "symmetry": "B1g", "relative_intensity": null, "raman_active": true, "kinetic_energy": "O 80%, Li 16%", "motion": "stretches Au–O"}, {"frequency_cm-1": 577, "symmetry": "A1u", "relative_intensity": null, "raman_active": false, "kinetic_energy": "Li 70%, O 30%", "motion": "stretches Li–O"}, {"frequency_cm-1": 580, "symmetry": "Eu (⊥ c)", "relative_intensity": 100, "raman_active": false, "kinetic_energy": "O 91%", "motion": "stretches Au–O"}, {"frequency_cm-1": 583, "symmetry": "A2u (∥ c)", "relative_intensity": 34, "raman_active": false, "kinetic_energy": "Li 77%, O 23%", "motion": "stretches Li–O"}, {"frequency_cm-1": 585, "symmetry": "Eg", "relative_intensity": null, "raman_active": true, "kinetic_energy": "Li 74%, O 26%", "motion": "stretches Li–O"}, {"frequency_cm-1": 587, "symmetry": "B2g", "relative_intensity": null, "raman_active": true, "kinetic_energy": "O 74%, Li 19%", "motion": "stretches Au–O"}, {"frequency_cm-1": 594, "symmetry": "Eg", "relative_intensity": null, "raman_active": true, "kinetic_energy": "Li 79%, O 21%", "motion": "stretches Li–O"}, {"frequency_cm-1": 596, "symmetry": "B2u", "relative_intensity": null, "raman_active": false, "kinetic_energy": "Li 81%, O 19%", "motion": "stretches Li–O"}, {"frequency_cm-1": 601, "symmetry": "Eu (⊥ c)", "relative_intensity": 0, "raman_active": false, "kinetic_energy": "O 76%", "motion": "stretches Au–O"}, {"frequency_cm-1": 607, "symmetry": "B1u", "relative_intensity": null, "raman_active": false, "kinetic_energy": "Li 83%, O 17%", "motion": "stretches Li–O"}, {"frequency_cm-1": 614, "symmetry": "Eu (⊥ c)", "relative_intensity": 2, "raman_active": false, "kinetic_energy": "O 75%, Li 21%", "motion": "stretches Au–O"}, {"frequency_cm-1": 634, "symmetry": "A1g", "relative_intensity": null, "raman_active": true, "kinetic_energy": "O 85%", "motion": "stretches Au–O"}, {"frequency_cm-1": 634, "symmetry": "A2g", "relative_intensity": null, "raman_active": false, "kinetic_energy": "O 84%", "motion": "stretches Au–O"}, {"frequency_cm-1": 651, "symmetry": "B2g", "relative_intensity": null, "raman_active": true, "kinetic_energy": "O 66%, Li 31%", "motion": "stretches Au–O and Li–O"}]}, "structure": {"cell": {"a": 9.11, "c": 3.56}, "sites": [["Li", "4f", 0.1674, 0.1674, 0], ["Li", "8i", 0.1411, 0.5917, 0], ["Au", "4f", 0.3819, 0.3819, 0], ["O", "4g", 0.3931, 0.6069, 0], ["O", "8i", 0.1636, 0.381, 0]], "relaxed_in": "r²SCAN", "starting_structure": "a measured one from the Crystallography Open Database"}, "ground_state": {"method": "r²SCAN", "program": "dft", "energy_above_hull_meV_per_atom": 0, "magnetic_order": "none"}, "notes_on_the_results": {"notes": ["The second strongest line, at 522 cm⁻¹, is 93% as strong as the strongest, so a small error could make them change places.", "The Born charges, as means over directions and each element's atoms, are 1.10 for Li, 1.60 for Au and −1.63 for O. A line's dipole needn't follow from the mean Born charges, since their principal values run from 0.52 to 1.53 for Li, from −0.01 to 3.02 for Au and from −2.37 to −0.71 for O."]}, "run_times": {"this_property": ["r²SCAN DFPT Γ-point phonons, permittivity and Born charges with their ground state (28 atoms, 72 k-points, further k-points of its own for the field's response): 48 s on 16 vCPUs (AMD EPYC)."]}}